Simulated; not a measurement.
{"formula": "AgSeF6", "space_group": "Fm-3m", "property": "electric field gradients and quadrupole couplings", "method": {"name": "r²SCAN", "program": "dft", "known_error": "In our tests on 74 crystals, 83 quadrupole couplings of various elements lay typically 10% from the measured ones, and within 25% four times in five, though small ones can be far off."}, "notes": ["The gradients are for atoms at rest. Vzz is the tensor's principal value of largest size."], "caution": "The crystal's structure or ground state is in some doubt; see the notes after the results.", "structure": {"cell": {"a": 8.286}, "sites": [["Ag", "4a", 0, 0, 0], ["Se", "4b", 0.5, 0.5, 0.5], ["F", "24e", 0.2749, 0, 0]], "relaxed_in": "r²SCAN", "starting_structure": "a calculated one, made by putting other elements into a structure from the Materials Project or the Crystallography Open Database and relaxing it with the learned potential PET-OMat"}, "values": {"sites": {"Ag": {"Vzz_1e21_V_per_m2": 0.0}, "Se": {"Vzz_1e21_V_per_m2": 0.0}, "F": {"Vzz_1e21_V_per_m2": 22.1, "asymmetry": 0.0, "Vzz_axis": "along ⟨100⟩ (towards a neighbouring Se)"}}}, "ground_state": {"method": "r²SCAN", "program": "dft", "energy_above_hull_meV_per_atom": 74, "magnetic_order": "none"}, "notes_on_the_results": {"notes": ["Among the atoms of F, Vzz lies along 3 different directions.", "By Löwdin's projections, F's p orbital along the axis of Vzz holds 1.63 electrons, and the two across it 1.96 each on average. These counts move charge from anions to cations, so they compare only between sites with like neighbours, and to about 0.03 electron. In our tests such counts followed large changes of a gradient, but not always those of about 10%.", "The remaining notes are on the crystal's structure and ground state.", "In our runs, under 1% of the halogen-rich crystals that began from a measured structure were metals without moments. So the real crystal may distort, split its valences or take moments, and have a gap, though HSE06 seldom opened one in such a metal's own structure."]}, "run_times": {"this_property": ["r²SCAN single point with electric field gradients, 2 runs (8 atoms): 7 s (11×11×11 k-mesh) and 8 s (14×14×14 k-mesh) on 4 vCPUs (AMD EPYC).", "r²SCAN single point (8 atoms, 9×9×9 k-mesh): 7 s on 4 vCPUs (AMD EPYC).", "Together these used 88 vCPU-seconds."]}}